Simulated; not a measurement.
{"formula": "KAu(SO4)2", "space_group": "C2/c", "property": "orbital make-up of the electronic states", "method": {"name": "r²SCAN, with Löwdin's projections of the states", "program": "our DFT code", "known_error": "In our tests on 61 crystals, our DFT code and VASP agreed within 0.05 eV on a centre and 1 point on a share nine times in ten, but another choice of orbitals often changes a share by 10 to 60% of itself, and typically moves a centre by 0.1 eV, or by 0.3 for an early metal's d and 0.7 for a metal's p."}, "notes": ["Our DFT code projects the states on free atoms' orbitals, made orthogonal by Löwdin's method, and our own script averages over energy, so counts and shares are approximate.", "A shell's centre is the mean energy of the middle 80% of its filled states, over all its element's atoms, and its marks are the means around their 10% and 90% points. Its count includes its share of the bonds, so a formally empty shell has one too.", "What a shell has below the lowest energy that is counted, as in the 2s bands of N, O and F, is left out, so its count can be short.", "Energies are from the valence-band top, and states are counted down to −12 eV, or −17 for K 3p. A shell may have gaps between its marks, so its centre is a mean and needn't be a level. Weight in a distant band can pull a mark far out, and the centre too.", "The shares of the highest filled and the lowest empty state are means over any states that are degenerate with them. Those within 0.3 eV can differ, since a flatter band nearby can outweigh that state.", "The rest of the states lies in shells that aren't named, such as most elements' outer s, or in no orbital, as between the atoms. Most metals' empty p shells aren't projected on, so their neighbours' counts and shares take in part of that weight.", "These states are calculated without spin–orbit coupling, which would split Au 5d.", "The remaining notes are on the crystal's structure and ground state.", "In our tests on compounds of Rh, Ir, Pd, Pt or Au with oxygen or a halogen, the gap in r²SCAN was typically 30 to 50% narrower than HSE06's, which may itself be too wide."], "structure": {"cell": {"a": 11.157, "b": 7.267, "c": 9.462, "beta": 118.41}, "sites": [["K", "4e", 0, 0.4759, 0.25], ["Au", "4a", 0, 0, 0], ["S", "8f", 0.199, 0.0174, 0.861], ["O", "8f", 0.1142, 0.112, 0.2171], ["O", "8f", 0.1479, 0.2017, 0.8207], ["O", "8f", 0.1581, 0.4881, 0.5844], ["O", "8f", 0.1731, 0.064, 0.495]], "relaxed_in": "r²SCAN", "starting_structure": "a measured one from the Crystallography Open Database"}, "values": {"filled_shells": {"K 3p": {"electrons_per_atom": 6.0, "centre_eV": -10.74, "lower_mark_eV": -10.8, "upper_mark_eV": -10.5}, "Au 5d": {"electrons_per_atom": 8.9, "centre_eV": -3.54, "lower_mark_eV": -6.9, "upper_mark_eV": -1.4}, "S 3p": {"electrons_per_atom": 1.3, "centre_eV": -6.24, "lower_mark_eV": -8.4, "upper_mark_eV": -3.1}, "O 2p": {"electrons_per_atom": 4.8, "centre_eV": -3.2, "lower_mark_eV": -7.4, "upper_mark_eV": -0.7}}, "shares_within_0.3_eV_of_the_valence_band_top_percent": {"O 2p": 85, "Au 5d": 14, "the rest": 1}, "shares_within_0.3_eV_of_the_conduction_band_bottom_percent": {"O 2p": 50, "Au 5d": 41, "S 3p": 2, "the rest": 7}, "shares_of_the_highest_filled_state_percent": {"O 2p": 84, "Au 5d": 15, "the rest": 1}, "shares_of_the_lowest_empty_state_percent": {"O 2p": 51, "Au 5d": 40, "S 3p": 2, "the rest": 8}}, "ground_state": {"method": "r²SCAN", "program": "our DFT code", "energy_above_hull_meV_per_atom": 0, "magnetic_order": "none"}, "notes_on_the_results": {"notes": ["The highest energy at which K 3p holds most of the states is −10.67 eV, and the next band begins 0.35 eV above that."]}, "run_times": {"this_property": ["Our DFT code, r²SCAN single point with density of states (24 atoms, 5×5×5 k-mesh, 10×10×10 k-mesh for the density of states): 66 s on 16 vCPUs (AMD EPYC)."]}}